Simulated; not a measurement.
{"formula": "Ti6GaAl", "space_group": "P-6m2", "property": "relaxed structure and formation energy", "method": {"name": "r²SCAN", "program": "dft", "known_error": "On alloys and other crystals with few anions or none in our tests, it missed measured formation enthalpies by 0.05 eV per atom and volumes by 1.5% on average. Its competing phases and elements may have used any of our builds. Put on one zero, their energies agreed within 0.13 meV per atom in nine of ten, but about one magnetic run in fifty ended in another state."}, "notes": ["A learned potential took the relaxation's first steps, and DFT finished it. No distortion of lower symmetry was looked for, except any that an order of spins or orbitals brings, so the crystal may be unstable against one.", "The hull is built from a list of measured and predicted phases of these elements, in the same method. Most of those were relaxed by a learned potential and then loosely by DFT, which in a few left the potential's cell as it was.", "In our tests the cohesive energies of 22 transition metals missed by 0.4 eV per atom on average, and a compound carries its elements' errors in proportion.", "The states at the Fermi level are averaged over about 0.1 eV.", "A label such as Ti1 counts that element's sites, in the structure's order.", "The formation energy is relative to ω-Ti (lower in r²SCAN than its usual form), α-Ga and fcc Al.", "Our list of phases has no other structure of this formula, so none was compared."], "caution": "Some of these results are doubtful; see the notes after them.", "values": {"formation_energy_eV_per_atom": -0.321, "energy_above_hull_meV_per_atom": 0, "cohesive_energy_eV_per_atom": 4.64, "band_gap_eV": 0.0, "states_at_fermi_level_per_eV_per_atom": 0.38, "unenhanced_sommerfeld_coefficient_mJ_per_K2_per_mol_of_atoms": 0.9, "density_g_per_cm3": 4.86, "volume_Å3_per_atom": 16.4, "magnetic_order": "ferrimagnetic", "kind_of_order_is_decided_in_this_method": false, "net_moment_μB_per_formula_unit": 0.01, "dimensions_of_bonding": 3, "is_polar": false, "nearest_neighbours_Å": {"Ti–Ti": 2.79, "Ti–Ga": 2.82, "Ti–Al": 2.83}, "neighbours": {"Ti1": "8 Ti (2 at 2.80, 4 at 2.87 and 2 at 2.92 Å), 2 Al at 2.83 Å and 2 Ga at 2.86 Å [anticuboctahedron]", "Ti2": "8 Ti (2 at 2.79, 4 at 2.87 and 2 at 2.92 Å), 2 Ga at 2.82 Å and 2 Al at 2.86 Å [anticuboctahedron]", "Ga": "12 Ti (6 at 2.82 and 6 at 2.86 Å) [anticuboctahedron]", "Al": "12 Ti (6 at 2.83 and 6 at 2.86 Å) [anticuboctahedron]"}, "lowest_mixture_of_other_formulas": [{"formula": "Ti3Al", "space_group": "P6_3/mmc", "share_of_atoms": 0.5, "formation_energy_eV_per_atom": -0.296, "structure_is_from": "the Materials Project"}, {"formula": "Ti3Ga", "space_group": "P6_3/mmc", "share_of_atoms": 0.5, "formation_energy_eV_per_atom": -0.346, "structure_is_from": "the Materials Project"}], "energy_above_that_mixture_meV_per_atom": 0}, "structure": {"cell": {"a": 5.717, "c": 4.636}, "sites": [["Ti", "3j", 0.4966, 0.5034, 0], ["Ti", "3k", 0.8372, 0.1628, 0.5], ["Ga", "1a", 0, 0, 0], ["Al", "1d", "1/3", "2/3", 0.5]], "relaxed_in": "r²SCAN", "before_relaxation": {"source": "a calculated one from the Open Quantum Materials Database", "space_group": "P-6m2", "cell": {"a": 5.705, "c": 4.641}, "sites": [["Ti", "3j", 0.497, 0.503, 0], ["Ti", "3k", 0.8365, 0.1635, 0.5], ["Ga", "1a", 0, 0, 0], ["Al", "1d", "1/3", "2/3", 0.5]]}}, "notes_on_the_results": {"notes": ["Another order lies about as low in the rougher runs, and the net moment is small, so the kind of order isn't decided.", "The relaxed crystal is itself among the listed phases, one from OQMD.", "DFT often gives a metal weak moments that the real one lacks, so this one's may not be real."]}, "run_times": {"relaxation_and_ground_state": ["The learned potential PET-MAD, first guess at the structure, which DFT may not use (8 atoms): 14 s on 4 vCPUs (AMD EPYC).", "r²SCAN single point, 13 runs: from 8 s (8 atoms, 288 k-points, light settings) to 48 s (8 atoms, 288 k-points, spin-polarised, light settings) on 4 vCPUs (AMD EPYC), summing to 6.5 min.", "r²SCAN single point, 4 runs (spin-polarised, light settings): from 20 s (16 atoms, 144 k-points) to 33 s (8 atoms, 288 k-points) on 16 vCPUs, summing to 96 s.", "r²SCAN relaxation, 2 runs (8 atoms, 4 steps): 11 s (891 k-points) and 14 s (392 k-points, spin-polarised) on 16 vCPUs (AMD EPYC).", "r²SCAN single point with band energies (8 atoms, 891 k-points, bands at 152 k-points, spin-polarised): 16 s on 16 vCPUs (AMD EPYC).", "Together these used 63 vCPU-minutes."]}}